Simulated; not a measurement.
{"formula": "Tm3Mn3Ga2Si", "space_group": "P-62m", "property": "plasma frequency and Fermi velocity", "method": {"name": "r²SCAN", "program": "Our DFT code and BoltzTraP2 26.3.1", "known_error": "In our tests on 28 metals, its plasma frequencies missed the measured ones by 13% in the median and were mostly too high, most of all in the magnets Fe and FeSn, at 1.7 and 2.6 times the measured."}, "notes": ["BoltzTraP2 interpolated the bands from 450 irreducible k-points. The sums over the Fermi surface are at 300 K, without spin–orbit coupling, averaged over magnetic domains. The plasma frequency is Drude's, unscreened. All electrons are taken to have one mean free path λ, which isn't calculated. Correlations that make electrons heavier are left out.", "These are the figures of the magnetic order that is given, and can change much with that order.", "The remaining notes are on the crystal's structure and ground state.", "Tm is calculated as trivalent, with its 4f electrons held in the core, so their moment and levels are left out. Its PAW file is pslibrary's, regenerated with an added f projector that was set by agreement with VASP.", "r²SCAN can give a metal moments that are too large, or that the real one lacks, and can choose the wrong order.", "r²SCAN's large moments on Mn made several metals' volumes over 5% too large in our tests."], "caution": "Some of these results are doubtful; see the notes after them.", "values": {"plasma_frequency_eV": 1.8, "rms_fermi_velocity_1e5_m_per_s": 2.3, "resistivity_times_mean_free_path_1e-16_ohm_m2": 39.1, "lowest_plasma_frequency_eV": 0.85, "highest_plasma_frequency_eV": 2.88, "resistivity_times_mean_free_path_along_best_axis_1e-16_ohm_m2": 15.9, "resistivity_times_mean_free_path_along_worst_axis_1e-16_ohm_m2": 144}, "structure": {"cell": {"a": 6.989, "c": 4.079}, "sites": [["Tm", "3f", 0.4168, 0, 0], ["Mn", "3g", 0.7687, 0, 0.5], ["Ga", "2d", "1/3", "2/3", 0.5], ["Si", "1a", 0, 0, 0]], "relaxed_in": "r²SCAN", "starting_structure": "a calculated one from the Materials Project"}, "ground_state": {"method": "r²SCAN", "program": "our DFT code", "energy_above_hull_meV_per_atom": 8, "magnetic_order_without_4f_moments": "antiferromagnetic"}, "notes_on_the_results": {"notes": ["The plasma frequency is 0.85 eV in the ab plane and 2.88 along c, with a root mean square of 1.80. On their own k-mesh, these sums have 0.45 states per eV and atom at the Fermi level.", "The resistivity times λ is 144 × 10⁻¹⁶ Ω m² in the ab plane and 15.9 along c, with a harmonic mean of 39.1.", "Its free electrons move almost only along one direction. Such a metal often opens a gap by a Peierls distortion, which needs a larger cell or less symmetry than the relaxation allows.", "The remaining notes are on the crystal's structure and ground state.", "A non-collinear magnetic order, of which none was calculated, is likely to be lower.", "In its magnetic order, a distortion strains the crystal by up to 0.5% and shifts atoms by up to 0.03 Å, which is averaged out in the structure that is given."]}, "run_times": {"this_property": ["Our DFT code, r²SCAN single point with band energies, 5 runs (18 atoms, 312 k-points, spin-polarised): from 88 s (bands at 64 k-points) to 3.7 min (bands at 450 k-points) on 16 vCPUs (AMD EPYC), summing to 13 min.", "BoltzTraP2, band interpolation and Boltzmann transport, 3 runs (18 atoms, 20 bands): from 4 s (64 irreducible k-points) to 7 s (450 irreducible k-points) on 4 vCPUs (AMD EPYC), summing to 16 s.", "Together these used 3.5 vCPU-hours."]}}